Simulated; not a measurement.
{"formula": "Na3CrF6", "space_group": "P2_1/c", "property": "effective masses", "method": {"name": "r²SCAN+U without spin–orbit coupling or phonons, as the bare bands' conductivity masses, averaged over each edge's carriers at 300 K", "program": "The DFT code and BoltzTraP2 26.3.1"}, "notes": ["A carrier's mass is the harmonic mean over directions.", "The distance to the next band is the least at one k-point, among the states within 0.1 eV of the edge.", "A density-of-states mass is that of one band with both spins which would hold as many carriers.", "The moments are held in their order, which a real crystal may have lost at 300 K. Another order, even of nearly the same energy, can halve or double a heavy mass.", "These masses can depend strongly on the U, and with the same U two codes differed by a quarter in one of our tests. Real carriers in such a crystal may hop as small polarons, which are left out.", "The remaining notes are on the crystal's structure and ground state.", "In our tests on five chlorides and bromides, the gap in r²SCAN with a U was up to 1.5 eV too narrow. We have tested no fluoride, whose gap may be several eV too narrow.", "r²SCAN+U can choose the wrong magnetic order, or give one to a crystal that really has none."], "caution": "Some of these results are doubtful; see the notes after them.", "structure": {"cell": {"a": 5.43, "b": 5.697, "c": 9.495, "beta": 124.27}, "sites": [["Na", "2a", 0, 0, 0], ["Na", "4e", 0.2246, 0.0621, 0.7445], ["Cr", "2d", 0.5, 0, 0.5], ["F", "4e", 0.16, 0.1783, 0.4466], ["F", "4e", 0.2591, 0.7216, 0.4272], ["F", "4e", 0.3934, 0.0562, 0.2731]], "relaxed_in": "r²SCAN+U (U = 1 eV on Cr)", "starting_structure": "a measured one from the Crystallography Open Database"}, "values": {"electron_mass_mₑ": 16, "electron_masses_by_direction_mₑ": {"along b": 13, "at 10° from c": 17, "at 10° from the normal to the bc plane": 22}, "electron_density_of_states_mass_mₑ": 11, "effective_density_of_conduction_states_at_300_K_per_cm3": 8.9e+20, "conduction_bottom_at": "Γ", "distance_to_the_next_conduction_band_of_its_spin_eV": 0.0, "distance_to_the_conduction_bottom_of_the_other_spin_eV": 0.81, "hole_mass_mₑ": 27, "hole_masses_by_direction_mₑ": {"at 9° from the normal to the ab plane": 21, "along b": 29, "at 9° from a": 35}, "hole_density_of_states_mass_mₑ": 14, "effective_density_of_valence_states_at_300_K_per_cm3": 1.3e+21, "valence_top_at": "Γ", "distance_to_the_next_valence_band_of_its_spin_eV": 0.0, "distance_to_the_valence_top_of_the_other_spin_eV": 2.37}, "ground_state": {"method": "r²SCAN+U", "program": "dft", "energy_above_hull_meV_per_atom": 0, "magnetic_order": "ferromagnetic", "kind_of_order_is_decided_in_this_method": false}, "notes_on_the_results": {"notes": ["The remaining notes are on the crystal's structure and ground state.", "The magnetic order is undecided, since the lowest states are too close to rank with confidence.", "The gap depends on the order: in r²SCAN+U and on the same k-points, another state, with opposed spins and no net moment, has a gap that is 0.07 eV wider."], "on_the_method": {"known_error": "We have no test on magnets or on bands as narrow as its electrons' and holes', whose masses depend strongly on the functional and the U, and whose real carriers often hop as small polarons."}}, "run_times": {"this_property": ["r²SCAN+U single point with band energies, 5 runs (20 atoms, 200 k-points, spin-polarised): from 19 s (bands at 5 k-points) to 51 s (bands at 320 k-points) on 16 vCPUs (AMD EPYC), summing to 2.9 min.", "BoltzTraP2, band interpolation and Boltzmann transport (20 atoms, 10 bands, 179 irreducible k-points): 7 s on 4 vCPUs (AMD EPYC).", "Together these used 46 vCPU-minutes."]}}